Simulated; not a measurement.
{"material": "amorphous SiO₂/largely crystalline HfO₂ with an oxide layer of 50% La and 50% Pa", "family": "dipole layers between amorphous silica and largely crystalline hafnia", "design": {"dopant": "La", "codopant": "Pa", "share": 50}, "added_cations_1e14_per_cm2": {"La": 3.63, "Pa": 3.63}, "method": "Learned potentials made this structure. NEP89 quenched the two films, and PET-MAD relaxed them, and then, with every mass set to 25 u, melted the middle of the stack at 5000 K, held it at 3200 K for 4.5 ps, cooled it to 1400 K in 9 ps and then to 100 K, and relaxed it. r²SCAN at 500 eV (PAW, Γ point, dipole correction) then relaxed it for up to 12 steps, towards 0.12 eV/Å. Atoms tagged 0 stayed where the potentials put them, and those tagged 2 moved as one body. The undoped stacks' and crystalline oxides' values were calculated beforehand in the DFT code, with the same PAW files. A threshold shift is the vacuum step of a blank, which is the same stack with a layer of HfO₂, less this stack's.", "check_against_measurements": "This method missed its check: for six elements, differences between mean shifts were 0.32 V off, where 0.25 was allowed and predicting no change gives 0.44. That supports a large change's direction, and not its size. The other quantities are unchecked. No measured shift was compared for Pa.", "limits": "There is no silicon channel, gate metal or fixed charge, and the layer was put at the interface by hand. The potentials have no explicit long-range electrostatics. PET-MAD's energies favour large dipoles more than r²SCAN's do, so it probably exaggerates differences between layers. The slab's free faces can set its gap. The melt's height is fixed by an assumed volume for each oxide, which the added thickness mostly repeats.", "note": "This is one small glass. Its step scatters from glass to glass by 0.6 to 1.2 V, depending on the layer, so only the mean of many is a prediction. A state's shares are as the DFT code divides it among the atoms, and another division would give other shares.", "zero_of_the_shifts": "The blank only adds HfO₂ to HfO₂, which should shift nothing, yet its vacuum step lies 0.26 ± 0.05 V from that of the stack with no layer, for an unknown cause. So the zero of these shifts is unsure by about that much, and those from the blank were mostly more negative than the measured ones.", "threshold_shift_of_all_cells_V": {"mean": -0.387, "standard_error": 0.07, "cells": 128, "mean_from_the_stack_with_no_layer": -0.122}, "r2SCAN": {"vacuum_step_hafnia_less_silica_eV": -1.567, "slab_gap_eV": 3.04, "highest_filled_state_shares": {"Si": 0.01, "O": 0.91, "Hf": 0.01, "La": 0.02, "Pa": 0.05}, "lowest_empty_state_shares": {"Si": 0.0, "O": 0.14, "Hf": 0.02, "La": 0.0, "Pa": 0.84}, "threshold_shift_V": -0.834, "largest_force_left_eV_per_angstrom": 0.079, "dopants": {"La": {"effective_coordination_number": 6.15, "oxygen_bond_angstrom": 2.472, "share_of_its_oxygens_on_Si": 0.44, "share_of_its_oxygens_on_Hf": 0.52}, "Pa": {"effective_coordination_number": 6.46, "oxygen_bond_angstrom": 2.215, "share_of_its_oxygens_on_Si": 0.08, "share_of_its_oxygens_on_Hf": 0.79}}, "Si_O_Si_bridges": 41, "oxygens_on_one_Si": 14, "O_O_bonds": 0}, "structure_from_the_learned_potentials": {"cell_angstrom": [10.5, 10.5, 30.0], "elements": "Si O O O O O Si Si Si O O Si O O O O Si O Si O O Si Si O O O Si O O Si O O Si Si O Si O Si O O Si Si Si O O O O O Si O O O O O O O O O Si O O O Si O Si O Si O O O Si O Hf Hf Hf O O O O O O O O O O O O Hf Hf Hf O O Hf Hf Hf O Hf Hf O Hf Hf O O O O O Hf O O O Hf Hf O Hf O O O Hf O Hf O O O O O O O O Hf O O O O O O Hf Hf Hf O Hf O O O O O O O La O O O O O O Pa Pa Pa La O O O O O O O La La Pa", "tags": "111000101110100101011000000101000111100011001001010100101011011010010101222211222112211111121122212121211122111121112212211112222212212122211122111111111111111111111111", "positions_angstrom": [[8.811, 6.044, 11.669], [8.974, 5.592, 10.118], [4.857, 7.104, 12.62], [1.648, 9.165, 5.834], [3.771, 7.743, 5.456], [7.476, 1.032, 6.097], [5.054, 0.586, 14.542], [8.667, 5.42, 8.51], [7.681, 4.73, 17.052], [10.033, 0.394, 10.301], [4.984, 0.8, 10.583], [5.131, 8.196, 6.243], [7.24, 3.453, 16.262], [7.151, 5.95, 8.39], [3.136, 3.356, 7.399], [6.46, 5.865, 17.014], [9.757, 3.975, 6.487], [6.044, 5.094, 13.992], [4.71, 3.02, 7.371], [5.754, 2.666, 12.347], [2.05, 4.234, 9.593], [0.182, 9.459, 6.45], [2.316, 7.725, 6.152], [6.136, 0.165, 8.119], [9.752, 8.157, 6.112], [8.655, 4.036, 7.676], [6.038, 0.501, 6.559], [10.138, 0.326, 14.884], [9.465, 2.635, 5.682], [2.504, 3.966, 11.133], [4.958, 1.707, 6.433], [1.26, 6.576, 5.733], [10.224, 6.617, 6.297], [3.56, 6.757, 11.68], [9.48, 2.818, 10.784], [4.55, 1.72, 11.888], [7.97, 2.179, 18.884], [5.891, 5.716, 7.401], [1.317, 1.88, 8.7], [0.708, 3.971, 7.204], [5.913, 1.309, 9.354], [10.09, 3.531, 12.1], [0.189, 0.71, 8.859], [9.818, 6.382, 7.869], [3.891, 6.773, 16.448], [0.458, 9.828, 8.025], [9.933, 0.17, 5.734], [1.082, 4.095, 11.913], [9.016, 1.282, 6.45], [2.561, 3.199, 14.596], [6.062, 6.858, 6.227], [7.422, 1.558, 9.87], [9.345, 1.273, 8.071], [4.539, 5.926, 8.292], [3.631, 7.459, 10.191], [2.402, 7.455, 7.762], [9.961, 7.082, 12.224], [9.585, 5.311, 5.559], [8.745, 1.35, 10.783], [3.176, 2.532, 11.442], [4.741, 8.423, 7.813], [2.163, 7.163, 12.397], [0.792, 7.057, 13.279], [5.104, 2.772, 8.915], [6.25, 6.532, 13.302], [5.697, 9.625, 5.736], [1.774, 3.389, 8.27], [8.988, 4.669, 12.527], [5.662, 4.224, 6.801], [3.526, 5.137, 11.539], [3.788, 7.325, 8.569], [6.949, 7.542, 14.441], [4.361, 4.626, 24.104], [7.861, 9.878, 24.123], [6.111, 1.962, 23.008], [7.861, 0.846, 22.73], [2.559, 10.026, 20.366], [4.504, 4.969, 18.651], [6.113, 8.584, 24.492], [4.362, 3.373, 22.52], [7.865, 8.628, 22.537], [1.825, 0.587, 16.278], [4.147, 0.746, 13.146], [6.109, 5.773, 24.537], [6.108, 0.527, 24.544], [0.681, 5.748, 14.227], [7.973, 10.155, 18.824], [4.386, 8.645, 16.856], [4.247, 8.882, 20.429], [6.082, 6.17, 19.208], [6.099, 9.955, 20.576], [4.361, 0.846, 22.722], [9.6, 6.168, 19.258], [0.856, 3.596, 20.326], [4.36, 9.88, 24.119], [0.861, 0.847, 22.723], [0.861, 4.627, 24.11], [7.842, 3.51, 20.459], [4.363, 8.626, 22.536], [0.489, 5.025, 16.09], [7.86, 4.626, 24.108], [9.578, 4.734, 20.659], [2.611, 0.53, 24.54], [8.95, 5.667, 16.57], [2.664, 7.56, 20.888], [4.544, 7.554, 18.883], [2.613, 7.216, 23.017], [9.608, 3.334, 24.483], [0.604, 2.215, 18.915], [7.867, 4.756, 18.711], [4.26, 3.62, 20.323], [0.912, 8.844, 20.432], [9.614, 8.586, 24.493], [7.867, 8.802, 20.421], [6.207, 7.428, 20.854], [5.113, 2.033, 15.301], [7.862, 6.101, 22.724], [9.61, 1.964, 23.012], [9.112, 8.696, 16.047], [9.612, 7.217, 23.018], [2.613, 5.775, 24.538], [6.112, 4.712, 20.604], [9.631, 9.972, 20.778], [9.494, 7.439, 20.892], [2.619, 2.367, 20.816], [2.612, 3.334, 24.475], [0.856, 3.374, 22.526], [9.612, 0.529, 24.544], [2.611, 1.963, 23.006], [7.86, 3.374, 22.523], [2.38, 4.673, 16.833], [9.611, 5.774, 24.538], [0.863, 6.099, 22.724], [2.507, 8.855, 17.554], [0.861, 8.625, 22.536], [7.567, 7.567, 16.405], [0.861, 9.881, 24.119], [6.112, 7.217, 23.016], [6.11, 3.332, 24.477], [9.592, 0.888, 19.335], [6.162, 2.181, 20.827], [2.506, 4.801, 20.142], [4.362, 6.099, 22.719], [2.611, 8.587, 24.49], [6.645, 0.286, 14.25], [7.908, 7.374, 18.768], [0.659, 8.433, 14.128], [2.512, 0.958, 18.472], [4.553, 2.334, 18.751], [6.364, 8.897, 17.011], [9.995, 2.519, 13.323], [4.297, 9.914, 15.361], [0.937, 6.99, 16.636], [7.354, 6.632, 12.057], [2.593, 6.204, 18.291], [0.728, 9.089, 16.335], [6.191, 0.904, 18.884], [7.325, 2.704, 13.908], [4.537, 10.112, 18.554], [0.751, 7.357, 19.113], [8.305, 0.784, 12.208], [0.01, 3.124, 15.953], [0.385, 10.025, 18.522], [9.541, 2.207, 20.93], [0.447, 4.901, 18.45], [8.594, 9.554, 13.683], [4.479, 4.274, 15.71], [1.125, 1.843, 14.683]]}, "structure_after_r2SCAN": {"cell_angstrom": [10.5, 10.5, 30.0], "elements": "Si O O O O O Si Si Si O O Si O O O O Si O Si O O Si Si O O O Si O O Si O O Si Si O Si O Si O O Si Si Si O O O O O Si O O O O O O O O O Si O O O Si O Si O Si O O O Si O Hf Hf Hf O O O O O O O O O O O O Hf Hf Hf O O Hf Hf Hf O Hf Hf O Hf Hf O O O O O Hf O O O Hf Hf O Hf O O O Hf O Hf O O O O O O O O Hf O O O O O O Hf Hf Hf O Hf O O O O O O O La O O O O O O Pa Pa Pa La O O O O O O O La La Pa", "tags": "111000101110100101011000000101000111100011001001010100101011011010010101222211222112211111121122212121211122111121112212211112222212212122211122111111111111111111111111", "positions_angstrom": [[8.704, 6.079, 11.629], [8.958, 5.602, 10.108], [4.742, 7.173, 12.604], [1.648, 9.165, 5.834], [3.771, 7.743, 5.456], [7.476, 1.032, 6.097], [4.951, 0.643, 14.427], [8.667, 5.42, 8.51], [7.575, 4.804, 16.889], [10.023, 0.425, 10.303], [4.919, 0.782, 10.523], [5.131, 8.196, 6.243], [7.166, 3.504, 16.126], [7.151, 5.95, 8.39], [3.136, 3.356, 7.399], [6.338, 5.913, 16.833], [9.757, 3.975, 6.487], [5.943, 5.136, 13.911], [4.71, 3.02, 7.371], [5.674, 2.705, 12.202], [2.008, 4.287, 9.564], [0.182, 9.459, 6.45], [2.316, 7.725, 6.152], [6.136, 0.165, 8.119], [9.752, 8.157, 6.112], [8.655, 4.036, 7.676], [6.038, 0.501, 6.559], [10.072, 0.305, 14.796], [9.465, 2.635, 5.682], [2.43, 4.007, 11.106], [4.958, 1.707, 6.433], [1.26, 6.576, 5.733], [10.224, 6.617, 6.297], [3.462, 6.798, 11.66], [9.413, 2.858, 10.745], [4.469, 1.752, 11.782], [7.782, 2.258, 18.698], [5.891, 5.716, 7.401], [1.317, 1.88, 8.7], [0.708, 3.971, 7.204], [5.889, 1.305, 9.337], [10.001, 3.585, 12.061], [0.189, 0.71, 8.859], [9.818, 6.382, 7.869], [3.786, 6.856, 16.283], [0.458, 9.828, 8.025], [9.933, 0.17, 5.734], [1.002, 4.113, 11.873], [9.016, 1.282, 6.45], [2.38, 3.289, 14.568], [6.062, 6.858, 6.227], [7.395, 1.554, 9.843], [9.345, 1.273, 8.071], [4.539, 5.926, 8.292], [3.591, 7.479, 10.176], [2.402, 7.455, 7.762], [9.822, 7.153, 12.174], [9.585, 5.311, 5.559], [8.719, 1.374, 10.746], [3.093, 2.562, 11.358], [4.741, 8.423, 7.813], [2.042, 7.225, 12.321], [0.67, 7.103, 13.194], [5.104, 2.772, 8.915], [6.142, 6.575, 13.23], [5.697, 9.625, 5.736], [1.774, 3.389, 8.27], [8.895, 4.714, 12.498], [5.662, 4.224, 6.801], [3.433, 5.176, 11.558], [3.788, 7.325, 8.569], [6.847, 7.601, 14.338], [4.177, 4.736, 23.894], [7.677, 9.988, 23.913], [5.927, 2.072, 22.798], [7.677, 0.956, 22.52], [2.376, 10.128, 20.208], [4.36, 5.049, 18.467], [5.929, 8.694, 24.282], [4.178, 3.483, 22.31], [7.681, 8.738, 22.327], [1.749, 0.544, 16.12], [4.055, 0.793, 13.036], [5.925, 5.883, 24.327], [5.924, 0.637, 24.334], [0.561, 5.77, 14.099], [7.81, 10.244, 18.657], [4.227, 8.726, 16.711], [4.066, 8.978, 20.222], [5.908, 6.239, 19.032], [5.92, 10.065, 20.357], [4.177, 0.956, 22.512], [9.42, 6.252, 19.062], [0.696, 3.722, 20.132], [4.177, 9.99, 23.91], [0.677, 0.957, 22.513], [0.677, 4.737, 23.9], [7.676, 3.602, 20.264], [4.18, 8.736, 22.326], [0.416, 5.023, 15.959], [7.676, 4.736, 23.898], [9.404, 4.836, 20.477], [2.427, 0.64, 24.33], [8.866, 5.731, 16.463], [2.472, 7.646, 20.633], [4.388, 7.624, 18.709], [2.429, 7.326, 22.807], [9.424, 3.444, 24.273], [0.423, 2.325, 18.744], [7.707, 4.841, 18.549], [4.111, 3.708, 20.112], [0.722, 8.956, 20.222], [9.43, 8.696, 24.283], [7.696, 8.888, 20.225], [6.029, 7.537, 20.655], [4.999, 2.089, 15.183], [7.678, 6.211, 22.514], [9.426, 2.074, 22.802], [8.97, 8.743, 15.972], [9.429, 7.327, 22.808], [2.429, 5.885, 24.328], [5.952, 4.812, 20.443], [9.465, 10.083, 20.59], [9.304, 7.538, 20.686], [2.45, 2.471, 20.603], [2.428, 3.444, 24.265], [0.673, 3.484, 22.316], [9.428, 0.639, 24.334], [2.427, 2.073, 22.796], [7.677, 3.484, 22.313], [2.271, 4.761, 16.76], [9.427, 5.884, 24.328], [0.679, 6.209, 22.514], [2.352, 8.82, 17.496], [0.678, 8.735, 22.326], [7.402, 7.663, 16.321], [0.677, 9.991, 23.909], [5.928, 7.327, 22.806], [5.926, 3.442, 24.267], [9.413, 0.998, 19.147], [5.973, 2.27, 20.596], [2.369, 4.901, 19.966], [4.179, 6.209, 22.509], [2.427, 8.697, 24.28], [6.538, 0.326, 14.161], [7.724, 7.462, 18.577], [0.513, 8.463, 14.059], [2.341, 1.077, 18.336], [4.392, 2.404, 18.535], [6.194, 9.006, 16.884], [9.888, 2.578, 13.285], [4.166, 9.964, 15.204], [0.867, 7.008, 16.463], [7.23, 6.645, 11.969], [2.421, 6.355, 18.162], [0.579, 9.107, 16.25], [6.023, 0.974, 18.69], [7.217, 2.743, 13.806], [4.344, 10.208, 18.385], [0.504, 7.502, 18.871], [8.266, 0.82, 12.17], [-0.071, 3.113, 15.878], [0.23, 10.142, 18.34], [9.356, 2.307, 20.73], [0.332, 5.009, 18.322], [8.501, 9.552, 13.58], [4.346, 4.366, 15.631], [1.018, 1.854, 14.581]]}, "run_times": ["melt and quench of 2 cells with the learned potential PET-MAD, 64 runs (168 atoms): 1,933 to 6,230 s each on 4 vCPUs (AMD EPYC, Intel Xeon).", "r²SCAN relaxation, 128 runs (168 atoms): 371 to 2,107 s each on 16 vCPUs (AMD EPYC, Intel Xeon).", "HSE06 single point, 4 runs (168 atoms): 621 to 896 s each on 16 vCPUs (AMD EPYC, Intel Xeon)."]}